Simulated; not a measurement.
{"formula": "Y3Ag2Zn9", "space_group": "Immm", "property": "plasma frequency and Fermi velocity", "method": {"name": "r²SCAN", "program": "The DFT code and BoltzTraP2 26.3.1", "known_error": "In our tests on 28 metals, its plasma frequencies missed the measured ones by 13% in the median and were mostly too high, most of all in the magnets Fe and FeSn, at 1.7 and 2.6 times the measured."}, "notes": ["BoltzTraP2 interpolated the bands from 967 irreducible k-points. The sums over the Fermi surface are at 300 K, without spin–orbit coupling. The plasma frequency is Drude's, unscreened. All electrons are taken to have one mean free path λ, which isn't calculated. Correlations that make electrons heavier are left out."], "values": {"plasma_frequency_eV": 3.88, "rms_fermi_velocity_1e5_m_per_s": 4.98, "resistivity_times_mean_free_path_1e-16_ohm_m2": 18.2, "lowest_plasma_frequency_eV": 3.28, "highest_plasma_frequency_eV": 4.64, "resistivity_times_mean_free_path_along_best_axis_1e-16_ohm_m2": 13.7, "resistivity_times_mean_free_path_along_worst_axis_1e-16_ohm_m2": 23.5}, "structure": {"cell": {"a": 4.381, "b": 8.708, "c": 13.153}, "sites": [["Y", "2a", 0, 0, 0], ["Y", "4i", 0, 0, 0.2939], ["Ag", "4h", 0, 0.1856, 0.5], ["Zn", "2d", 0.5, 0, 0.5], ["Zn", "8l", 0, 0.2817, 0.1376], ["Zn", "8l", 0, 0.3593, 0.3367]], "relaxed_in": "r²SCAN", "starting_structure": "a calculated one from the Alexandria database"}, "ground_state": {"method": "r²SCAN", "program": "dft", "energy_above_hull_meV_per_atom": 6, "magnetic_order": "none"}, "notes_on_the_results": {"notes": ["The plasma frequency is 4.64 eV along a, 3.60 along b and 3.28 along c, with a root mean square of 3.88. On their own k-mesh, these sums have 0.42 states per eV and atom at the Fermi level.", "The resistivity times λ is 13.7 × 10⁻¹⁶ Ω m² along a, 20.1 along b and 23.5 along c, with a harmonic mean of 18.2."]}, "run_times": {"this_property": ["r²SCAN single point with band energies, 7 runs (14 atoms, 189 k-points): from 10 s (bands at 60 k-points) to 42 s (bands at 967 k-points) on 16 vCPUs (AMD EPYC), summing to 2.8 min.", "BoltzTraP2, band interpolation and Boltzmann transport, 4 runs (14 atoms, 8 bands): from 5 s (60 irreducible k-points) to 15 s (967 irreducible k-points) on 4 vCPUs, summing to 35 s.", "Together these used 47 vCPU-minutes."]}}